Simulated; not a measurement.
{"formula": "Ca5(PO4)3F", "space_group": "P6_3/m", "property": "the elastic constants, and the bulk, shear and Young's moduli", "method": {"name": "small strains, starting from the crystal as relaxed in vdW-DF2", "program": "VASP 6.6.1", "run_in": "vdW-DF2", "as_run": ["VASP strained the relaxed crystal, in vdW-DF2."], "in_general": "The cell is strained slightly along each independent direction, its atoms are relaxed, and the elastic constants are read from the stresses, in the ground state's own method and magnetic order. The moduli are Hill's means for a dense polycrystal at 0 K. They say how a perfect crystal gives at first, and nothing of when it yields or breaks. Our DFT code, VASP or ABINIT gives the forces and stresses, and our own scripts fit the constants to them. Outside our DFT code they also relax the atoms, and they correct VASP's stress for its cutoff."}, "notes": ["VASP strained the relaxed crystal, in vdW-DF2."], "caution": "Some of these results are doubtful; see the notes after them.", "structure": {"cell": {"a": 9.572, "c": 6.948}, "sites": [["Ca", "4f", "1/3", "2/3", 0.0016], ["Ca", "6h", 0.0021, 0.2464, 0.25], ["P", "6h", 0.3978, 0.3697, 0.25], ["O", "6h", 0.1581, 0.6726, 0.25], ["O", "6h", 0.5339, 0.1214, 0.25], ["O", "12i", 0.0837, 0.341, 0.5693], ["F", "2a", 0, 0, 0.25]], "relaxed_in": "vdW-DF2", "starting_structure": "a measured one from the Crystallography Open Database"}, "values": {"bulk_modulus_in_GPa": null, "shear_modulus_in_GPa": null, "Young's_modulus_in_GPa": null}, "notes_on_the_results": {"notes": ["Stiffness: a strain of about 1% moves atoms by up to 0.20 Å, too far for the stresses to be taken as linear in it, so there are no reliable elastic constants. The crystal is very soft along that motion, or unstable. Atoms of the site O3 move furthest, one of them roughly along [21−1], under the strain ε₁ = −1%, ε₄ = −1.5% (x along a and y in the plane of a and b).", "A linear fit to the stresses all the same gives, in GPa, C₁₁ = 133, C₁₂ = 41.6, C₁₃ = 62.3, C₃₃ = 173, C₄₄ = 24.7 (atoms relaxed under strains of about 1%, x along a and y in the plane of a and b). Hill's mean of those gives a bulk modulus of 84.2 GPa and a shear modulus of 35.5 GPa. These numbers may be far off, and don't count as results."]}, "run_times": {"this_calculation": ["The learned potential PET-OMat, finite-difference Hessian to precondition DFT's relaxation, 4 runs (42 atoms): 10 to 18 s each on 4 vCPUs (Intel Xeon), summing to 57 s.", "VASP, vdW-DF2 relaxation in a fixed cell for the elastic constants, 4 runs (42 atoms, 45 k-points): from 6.6 min (3 steps) to 84 min (13 steps) on 32 vCPUs, summing to 2.2 h.", "Together these used 71 vCPU-hours."]}}